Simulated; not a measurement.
{"formula": "Ca3Al4Si2", "space_group": "P-62m", "property": "plasma frequency and Fermi velocity", "method": {"name": "r²SCAN", "program": "The DFT code and BoltzTraP2 26.3.1", "known_error": "In our tests on 28 metals, its plasma frequencies missed the measured ones by 13% in the median and were mostly too high, most of all in the magnets Fe and FeSn, at 1.7 and 2.6 times the measured."}, "notes": ["BoltzTraP2 interpolated the bands from 231 irreducible k-points. The sums over the Fermi surface are at 300 K, without spin–orbit coupling. The plasma frequency is Drude's, unscreened. All electrons are taken to have one mean free path λ, which isn't calculated. Correlations that make electrons heavier are left out."], "values": {"plasma_frequency_eV": 3.9, "rms_fermi_velocity_1e5_m_per_s": 5.69, "resistivity_times_mean_free_path_1e-16_ohm_m2": 20.1, "lowest_plasma_frequency_eV": 3.46, "highest_plasma_frequency_eV": 4.65, "resistivity_times_mean_free_path_along_best_axis_1e-16_ohm_m2": 14.8, "resistivity_times_mean_free_path_along_worst_axis_1e-16_ohm_m2": 24.4}, "structure": {"cell": {"a": 7.002, "c": 4.424}, "sites": [["Ca", "3f", 0.4233, 0, 0], ["Al", "1a", 0, 0, 0], ["Al", "3g", 0.7545, 0, 0.5], ["Si", "2d", "1/3", "2/3", 0.5]], "relaxed_in": "r²SCAN", "starting_structure": "a calculated one from the Alexandria database"}, "ground_state": {"method": "r²SCAN", "program": "dft", "energy_above_hull_meV_per_atom": 22, "magnetic_order": "none"}, "notes_on_the_results": {"notes": ["The plasma frequency is 3.46 eV in the ab plane and 4.65 along c, with a root mean square of 3.90. On their own k-mesh, these sums have 0.37 states per eV and atom at the Fermi level.", "The resistivity times λ is 24.4 × 10⁻¹⁶ Ω m² in the ab plane and 14.8 along c, with a harmonic mean of 20.1."]}, "run_times": {"this_property": ["r²SCAN single point with band energies (9 atoms, 324 k-points, bands at 48 k-points): 14 s on 4 vCPUs (AMD EPYC).", "r²SCAN single point with band energies, 4 runs (9 atoms, 324 k-points): from 6 s (bands at 112 k-points) to 13 s (bands at 320 k-points) on 16 vCPUs (AMD EPYC), summing to 39 s.", "BoltzTraP2, band interpolation and Boltzmann transport, 3 runs (9 atoms, 5 bands): from 9 s (48 irreducible k-points) to 13 s (231 irreducible k-points) on 4 vCPUs (AMD EPYC), summing to 31 s.", "Together these used 13 vCPU-minutes."]}}